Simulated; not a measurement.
{"material": "amorphous InGaZnO₄", "defect": "Te in place of Ga", "method": "These results are calculated by density functional theory, in the hybrid HSE06 unless a key names another functional. The film is modelled by 6 periodic cells, with no surface, which were chosen from 8 for a low energy and a wide gap. First the learned potential PET-MAD-S 1.6 quenched them from the melt at about 60 K/ps, with springs to keep hot anions from pairing. r²SCAN then aged each by keeping whichever of over 100 local disturbances lowered it, and r²SCAN+rVV10 relaxed it to zero stress. Plain r²SCAN then relaxed its atoms once more. Each site is a random Ga atom of a cell. The film only relaxes about the defect, and isn't melted or annealed with it, so an impurity that was there during growth may be bonded otherwise. Our plane-wave PAW DFT code relaxed each charge at fixed volume and spin, first in r²SCAN (500 eV) from distorted starts and from the neighbouring charges' structures, and then in HSE06 (450 eV) from the best of those, at the k-point (¼, ¼, ¼), with Γ too for the band edges. Spin–orbit coupling and zero-point motion are left out. Charged cells have Kumagai and Oba's correction, and vertical levels that of Gake et al., both in our own code, with the film's dielectric constants from perturbation theory in r²SCAN, at Γ in one to three of its cells.", "known_error": "In our tests, mostly on vacancies, H and main-group guests in oxides and nitrides, a site's thermodynamic level in HSE06 moved by 0.05 eV in VASP at the same structures (root mean square), by 0.2 in a cell four times as large, and by 0.2 with 60% more starts, which moved a mean of six sites by 0.1. Most hardly moved, and a few by 1 eV or more. Those starts moved HSE06's vertical levels by 0.4 eV, and formation energies in both HSE06 and r²SCAN by 0.2, apart from two sites in Si₃N₄. Where we compared them, HSE06's gaps of such cells lay from about 1.5 eV under measured ones (SiO₂ and AlN) to about 1 over (Nb₂O₅), so whether a level near an edge is in a real film's gap isn't settled.", "check_against_measurements": "In HSE06, eleven vertical levels in amorphous oxides were 0.9 eV from measured absorption, photoemission and detrapping energies (root mean square), which misses our bar of 0.6, though an absorption also has the attraction that these leave out. The error in a change was 1.2 eV, against 2.1 for predicting none. HSE06's thermodynamic levels in two silicate glasses failed against redox potentials in melts: under 80% of pairs were in order, and changes were worse than predicting none. A melt compensates each charge and these cells don't, and the errors follow the defect's charge, by about 1 eV for each unit.", "definitions": "A level is the Fermi level at which two relaxed charges are equal in energy, whatever barrier lies between them. A vertical level keeps the atoms of its first charge, and has no attraction between electron and hole. Each method's edges are its own highest filled and lowest empty levels of the same cell with nothing added. They can be tail states, and they and the film's own traps can lie on the miscoordinated atoms that a fast quench leaves. U is the level at which a charge gains an electron less that at which it loses one. It is given only at sites where every carrier is on or beside the defect, and the spin on the Te changes in both steps with no bond between anions made or broken, so its mean needn't be the difference of the mean levels. A carrier counts as spread if under about half of it lies in a sphere of 15 atoms' volume. So small a cell can't hold a shallow, hydrogen-like state. A state with no unpaired electron is spin-restricted. Each method has its own state of each charge, which is the lowest that it found, except that one with a spread carrier has to be 0.7 eV lower to count, and one with a carrier trapped elsewhere 0.5 eV. Charges that weren't tried can be lower, as the film itself can trap further carriers. A bond is any contact within 0.45 Å of the covalent radii's sum that no third atom bridges at over 80°. Formation energies have the Fermi level at the method's own valence edge, and exchange atoms with trigonal Te and α-Ga. They leave out what the glass itself gained, where undoing the defect shows a gain. If the Te held all the change, its formal valence would be the charge plus 3. An atom's spin or share is that in its Voronoi cell.", "charges_tried": ["+3", "+2", "+1", "0"], "site": "1 of 6", "place_angstrom": [3.92, 10.62, 8.98], "bonds_of_the_Ga_that_was_there_in_r2scan": "O at 1.80, O at 1.86, O at 1.88, O at 1.90 Å", "the_host_cells_atoms_by_number_of_bonds_in_r2scan": {"Ga": {"4": 6, "5": 8, "6": 1}, "In": {"5": 6, "6": 9}, "O": {"2": 1, "3": 20, "4": 38, "5": 1}, "Zn": {"4": 11, "5": 3, "6": 1}}, "structure_before_relaxing_made_from_the_r2scan_host": {"lattice_angstrom": [[10.942, -0.154, -0.306], [-0.154, 10.827, 0.158], [-0.302, 0.157, 10.75]], "positions_angstrom": {"Ga1": [4.67, 2.75, 1.48], "Ga2": [8.18, 0.43, 5.32], "Ga3": [5.01, 9.77, 6.33], "Ga4": [0.41, 10.18, 9.8], "Ga5": [4.98, 7.7, 8.51], "Ga6": [7.88, 6.59, 10.1], "Ga7": [2.89, 10.76, 1.01], "Ga8": [5.82, 5.01, 3.67], "Ga9": [0.45, 5.38, 10.34], "Ga10": [8.26, 3.6, 6.56], "Ga11": [8.92, 6.56, 2.73], "Ga12": [6.26, 7.88, 3.9], "Ga13": [7.44, 6.81, 6.64], "Ga14": [8.37, 9.06, 1.46], "In15": [-0.2, 1.94, 5.29], "In16": [5.55, 2.37, 5.08], "In17": [5.66, 10.84, 2.97], "In18": [5.35, 5.43, 0.11], "In19": [1.69, 7.91, 7.05], "In20": [1.86, 0.28, 6.72], "In21": [2.35, 1.67, 3.27], "In22": [3.07, 6.03, 2.58], "In23": [0.12, 4.09, 2.6], "In24": [2.75, 7.51, -0.29], "In25": [2.45, 4.02, 5.53], "In26": [0.57, 8.9, 2.4], "In27": [7.82, 9.44, 8.82], "In28": [8.68, 3.73, 10.2], "In29": [10.15, 1.23, 0.97], "O30": [9.84, 9.07, 9.24], "O31": [10.08, 5.34, 3.38], "O32": [4.79, 6.64, 4.02], "O33": [7.09, 9.92, 10.76], "O34": [3.82, 6.34, 9.24], "O35": [3.52, 3.52, 7.54], "O36": [9.29, 3.31, 8.1], "O37": [1.39, 9.42, 11.23], "O38": [9.79, 8.13, 3.26], "O39": [4.58, 4.26, 5.17], "O40": [9.6, 5.67, 9.81], "O41": [1.33, 4.12, 9.21], "O42": [6.87, 3.57, 4.03], "O43": [8.33, 0.29, 7.45], "O44": [0.33, 1.56, 7.42], "O45": [2.93, 1.9, 1.26], "O46": [1.66, 6.07, 0.93], "O47": [4.3, 7.04, 1.15], "O48": [4.81, 9.42, 4.46], "O49": [6.53, 3.07, 7.01], "O50": [3.78, 11.0, 7.17], "O51": [2.11, 4.25, 3.4], "O52": [8.77, 2.26, 5.42], "O53": [2.21, -0.34, 2.62], "O54": [9.93, 10.03, 1.48], "O55": [2.04, 1.89, 5.3], "O56": [8.43, 5.36, 6.09], "O57": [6.29, 0.52, 5.81], "O58": [7.02, 4.96, 10.36], "O59": [2.82, 0.84, 9.75], "O60": [5.72, 6.28, 7.21], "O61": [6.14, 7.41, 10.08], "O62": [4.22, 3.69, 10.53], "O63": [6.76, 8.94, 2.45], "O64": [2.45, 5.96, 6.43], "O65": [1.06, 6.87, 9.0], "O66": [7.18, 8.17, 5.47], "O67": [4.83, 4.52, 2.15], "O68": [5.95, 9.24, 7.88], "O69": [6.26, 1.79, 1.43], "O70": [7.18, 6.3, 3.23], "O71": [4.48, 1.68, 3.42], "O72": [1.47, 9.47, 5.53], "O73": [0.13, 1.08, 10.25], "O74": [8.47, 7.42, 11.72], "O75": [7.66, 0.65, 3.5], "O76": [-0.36, 7.47, 6.56], "O77": [9.75, 10.63, 5.23], "O78": [3.97, 8.96, 9.68], "O79": [1.44, 9.65, 8.36], "O80": [11.18, 1.84, 2.84], "O81": [5.44, 1.08, 9.13], "O82": [4.58, 10.18, 1.33], "O83": [0.31, 4.06, 5.92], "O84": [2.0, 7.68, 3.3], "O85": [8.15, 7.33, 8.29], "O86": [9.11, 3.06, 1.6], "O87": [3.84, 8.24, 6.88], "O88": [8.72, 1.49, -0.64], "O89": [0.32, 3.55, 0.58], "Zn90": [0.23, 3.51, 7.78], "Zn91": [1.79, 2.4, -0.31], "Zn92": [9.68, 1.3, 8.42], "Zn93": [5.19, 4.44, 7.19], "Zn94": [7.72, 2.47, 2.73], "Zn95": [6.65, 0.99, 10.67], "Zn96": [2.66, 5.19, 8.29], "Zn97": [6.65, 1.21, 7.69], "Zn98": [10.31, 8.85, 5.02], "Zn99": [5.57, 8.6, 0.63], "Zn100": [10.29, 5.62, 5.32], "Zn101": [4.0, 2.49, 9.1], "Zn102": [2.89, 9.17, 4.14], "Zn103": [4.2, 6.64, 5.83], "Zn104": [10.15, 7.34, 8.29], "Te105": [3.92, 10.62, 8.98]}}, "gap_in_hse06_ev": 2.77, "gap_in_r2scan_ev": 1.57, "levels": [{"charges": "+3/+2", "above_valence_edge_in_hse06_ev": 1.85, "below_conduction_edge_in_hse06_ev": 0.92, "above_valence_edge_in_r2scan_ev": 0.86}, {"charges": "+2/+1", "above_valence_edge_in_hse06_ev": 1.05, "below_conduction_edge_in_hse06_ev": 1.72, "above_valence_edge_in_r2scan_ev": 0.25}, {"charges": "+1/0", "above_valence_edge_in_hse06_ev": 3.78, "below_conduction_edge_in_hse06_ev": -1.01, "above_valence_edge_in_r2scan_ev": 2.76, "notes_on_hse06": ["Here it lies above the conduction edge, so charge 0 is at best metastable."]}, {"charges": "+3/+1", "above_valence_edge_in_hse06_ev": 1.45, "below_conduction_edge_in_hse06_ev": 1.32, "above_valence_edge_in_r2scan_ev": 0.55}], "vertical_levels": [{"from_charge": "+2", "to_charge": "+3", "above_valence_edge_in_hse06_ev": -0.22, "below_conduction_edge_in_hse06_ev": 2.99, "notes_on_hse06": ["Here it lies within the valence band."]}, {"from_charge": "+2", "to_charge": "+1", "above_valence_edge_in_hse06_ev": 2.19, "below_conduction_edge_in_hse06_ev": 0.58}, {"from_charge": "+1", "to_charge": "+2", "above_valence_edge_in_hse06_ev": 0.03, "below_conduction_edge_in_hse06_ev": 2.74}, {"from_charge": "0", "to_charge": "+1", "above_valence_edge_in_hse06_ev": 2.32, "below_conduction_edge_in_hse06_ev": 0.45}], "u_by_charge_in_hse06_ev": {"+2": -0.79, "+1": 2.73}, "states_in_hse06": [{"charge": "+3", "unpaired_electrons": 0, "lowest_of_the_charges_tried_at_fermi_levels": "below 1.45 eV", "formation_energy_in_r2scan_ev": 1.19, "correction_included_in_hse06_ev": 1.64, "bonds_of_the_added_Te": "O at 1.84, O at 1.85, O at 1.89, O at 1.95, O at 2.10, O at 2.21 Å", "unpaired_electrons_tried_in_either_method": [0], "starts": {"HSE06": 1, "r²SCAN": 11}, "largest_force_ev_per_angstrom": 0.039, "relaxed_positions_of_atoms_that_moved_over_0.15_angstrom": {"Ga3": [5.35, 9.53, 6.18], "Ga4": [0.56, 10.26, 9.79], "In20": [1.76, 0.3, 6.59], "In27": [7.94, 9.52, 8.94], "O30": [10.02, 9.2, 9.01], "O40": [9.56, 5.74, 9.68], "O50": [3.75, 11.12, 7.06], "O59": [3.03, 0.77, 9.71], "O66": [6.79, 8.25, 5.66], "O68": [5.69, 9.53, 8.11], "O70": [7.17, 6.34, 3.43], "O79": [1.88, 9.79, 8.41], "O85": [8.07, 7.5, 8.32], "Zn91": [1.74, 2.55, -0.2], "Zn99": [5.64, 8.53, 0.77], "Te105": [3.94, 10.47, 8.78]}}, {"charge": "+2", "unpaired_electrons": 1, "carriers": "on or beside the defect", "formation_energy_in_r2scan_ev": 2.05, "correction_included_in_hse06_ev": 0.8, "bonds_of_the_added_Te": "O at 1.89, O at 1.92, O at 1.93, O at 2.02, O at 2.04 Å", "atoms_with_most_spin": [{"atom": "Te105", "spin": 0.27}, {"atom": "O59", "spin": 0.24, "from_the_added_atom_angstrom": 1.9, "bonds": "Te at 1.93, Zn at 1.97, Zn at 2.04 Å"}, {"atom": "O78", "spin": 0.18, "from_the_added_atom_angstrom": 1.9, "bonds": "Te at 1.92, Ga at 2.05, In at 2.23, Zn at 2.25 Å"}], "unpaired_electrons_tried_in_either_method": [1], "starts": {"HSE06": 1, "r²SCAN": 14}, "largest_force_ev_per_angstrom": 0.017, "relaxed_positions_of_atoms_that_moved_over_0.15_angstrom": {"Ga4": [0.35, 10.18, 10.01], "Ga7": [2.87, 10.57, 1.43], "Ga9": [0.41, 5.25, 10.49], "In19": [1.62, 7.94, 6.91], "In26": [0.53, 8.92, 2.68], "O30": [9.9, 9.09, 9.1], "O35": [3.52, 3.82, 7.43], "O38": [9.61, 8.16, 3.19], "O45": [2.97, 1.66, 1.17], "O50": [3.77, 10.92, 7.38], "O53": [2.17, -0.34, 2.91], "O59": [2.64, 1.6, 8.94], "O64": [2.39, 6.05, 6.28], "O65": [1.17, 7.12, 8.84], "O66": [7.5, 8.1, 5.37], "O68": [6.08, 9.09, 7.78], "O72": [1.61, 9.59, 5.69], "O75": [7.54, 0.75, 3.63], "O79": [1.71, 9.97, 8.69], "O89": [0.46, 3.46, 0.7], "Zn93": [5.23, 4.53, 6.97], "Zn96": [2.53, 5.39, 8.22], "Zn98": [9.52, 8.69, 5.11], "Zn101": [4.14, 2.87, 8.93], "Zn102": [2.96, 9.15, 4.3], "Te105": [3.49, 10.78, 9.24]}}, {"charge": "+1", "unpaired_electrons": 0, "carriers": "on or beside the defect", "lowest_of_the_charges_tried_at_fermi_levels": "above 1.45 eV", "formation_energy_in_r2scan_ev": 2.3, "correction_included_in_hse06_ev": 0.27, "bonds_of_the_added_Te": "O at 1.93, O at 1.98, O at 1.99, O at 2.08, O at 2.09, Ga at 2.86 Å", "unpaired_electrons_tried_in_either_method": [0, 2], "starts": {"HSE06": 1, "r²SCAN": 29}, "largest_force_ev_per_angstrom": 0.021, "relaxed_positions_of_atoms_that_moved_over_0.15_angstrom": {"Ga2": [8.08, 0.51, 5.48], "Ga4": [0.34, 10.16, 10.01], "Ga7": [2.88, 10.56, 1.37], "Ga9": [0.42, 5.23, 10.51], "In16": [5.68, 2.37, 4.94], "In19": [1.63, 8.04, 6.93], "In20": [1.92, 0.54, 6.86], "In26": [0.54, 8.92, 2.63], "O35": [3.51, 3.88, 7.41], "O37": [1.39, 9.39, 11.39], "O38": [9.64, 8.15, 3.19], "O39": [4.6, 4.22, 5.02], "O41": [1.25, 4.26, 9.17], "O43": [8.2, 0.32, 7.53], "O44": [0.16, 1.56, 7.35], "O45": [2.98, 1.66, 1.16], "O48": [4.91, 9.39, 4.58], "O50": [3.82, 10.89, 7.52], "O53": [2.16, -0.33, 2.87], "O57": [6.14, 0.56, 5.93], "O59": [2.59, 1.64, 8.78], "O64": [2.35, 6.09, 6.26], "O65": [1.17, 7.12, 8.83], "O66": [7.52, 8.09, 5.36], "O68": [6.12, 9.03, 7.75], "O72": [1.67, 9.71, 5.73], "O75": [7.44, 0.85, 3.71], "O77": [9.55, 10.59, 5.22], "O79": [1.68, 9.96, 8.7], "O81": [5.33, 1.16, 9.26], "O82": [4.56, 9.98, 1.52], "O89": [0.49, 3.44, 0.71], "Zn91": [1.9, 2.39, -0.44], "Zn93": [5.23, 4.54, 6.93], "Zn96": [2.5, 5.42, 8.19], "Zn97": [6.49, 1.26, 7.75], "Zn98": [9.52, 8.7, 5.09], "Zn101": [4.11, 2.87, 8.89], "Zn102": [2.94, 9.21, 4.31], "Te105": [3.45, 10.82, 9.41]}}, {"charge": "0", "unpaired_electrons": 1, "carriers": "on or beside the defect", "formation_energy_in_r2scan_ev": 5.06, "bonds_of_the_added_Te": "O at 2.00, O at 2.02, O at 2.06, O at 2.06, O at 2.48, Ga at 2.75 Å", "atoms_with_most_spin": [{"atom": "Te105", "spin": 0.28}, {"atom": "Ga7", "spin": 0.17, "from_the_added_atom_angstrom": 2.8, "bonds": "O at 1.81, O at 1.89, O at 1.98, O at 2.02, Te at 2.75 Å"}, {"atom": "O50", "spin": 0.12, "from_the_added_atom_angstrom": 2.1, "bonds": "Ga at 1.89, Te at 2.06, In at 2.12 Å"}, {"atom": "O81", "spin": 0.1, "from_the_added_atom_angstrom": 2.5, "bonds": "Zn at 1.84, Zn at 1.92, Zn at 1.94, Te at 2.48 Å"}], "unpaired_electrons_tried_in_either_method": [1], "starts": {"HSE06": 2, "r²SCAN": 29}, "largest_force_ev_per_angstrom": 0.04, "relaxed_positions_of_atoms_that_moved_over_0.15_angstrom": {"Ga4": [0.39, 10.14, 10.01], "Ga7": [2.86, 10.53, 1.28], "Ga9": [0.37, 5.18, 10.53], "In19": [1.66, 8.05, 6.92], "In20": [1.99, 0.57, 6.89], "In26": [0.53, 8.88, 2.6], "In28": [8.54, 3.65, 10.17], "O30": [9.9, 9.15, 9.05], "O35": [3.5, 3.87, 7.41], "O37": [1.29, 9.25, 11.41], "O38": [9.65, 8.13, 3.19], "O40": [9.57, 5.51, 9.95], "O41": [1.22, 4.26, 9.17], "O45": [3.0, 1.69, 1.23], "O48": [4.92, 9.37, 4.59], "O50": [3.88, 10.97, 7.43], "O53": [2.15, -0.36, 2.8], "O59": [2.64, 1.62, 8.83], "O62": [4.01, 3.71, 10.57], "O64": [2.37, 6.1, 6.26], "O65": [1.15, 7.13, 8.8], "O66": [7.53, 8.1, 5.38], "O68": [6.09, 9.06, 7.8], "O72": [1.7, 9.74, 5.73], "O75": [7.57, 0.73, 3.59], "O79": [1.77, 9.97, 8.73], "O81": [5.57, 1.55, 9.21], "O82": [4.52, 9.91, 1.6], "O89": [0.53, 3.39, 0.73], "Zn91": [1.98, 2.4, -0.42], "Zn93": [5.22, 4.56, 6.96], "Zn96": [2.48, 5.4, 8.19], "Zn98": [9.53, 8.7, 5.08], "Zn101": [4.19, 2.87, 8.88], "Zn102": [2.95, 9.22, 4.27], "Te105": [3.52, 10.79, 9.45]}}]}